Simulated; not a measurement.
{"material": "amorphous SiO₂/largely crystalline HfO₂ with an oxide layer of 50% Al and 50% Ho, at 10.9×10¹⁴ cations/cm²", "family": "thinner and thicker dipole layers between amorphous silica and largely crystalline hafnia", "design": {"dopant": "Al", "codopant": "Ho", "share": 50, "cations": 12}, "added_cations_1e14_per_cm2": {"Al": 5.44, "Ho": 5.44}, "method": "Learned potentials made this structure. NEP89 quenched the two films, and PET-MAD relaxed them, and then, with every mass set to 25 u, melted the middle of the stack at 5000 K, held it at 3200 K for 4.5 ps, cooled it to 1400 K in 9 ps and then to 100 K, and relaxed it. r²SCAN in our DFT code at 500 eV (PAW, Γ point, dipole correction) then relaxed it for up to 12 steps, towards 0.12 eV/Å. Atoms tagged 0 stayed where the potentials put them, and those tagged 2 moved as one body. The undoped stacks' and crystalline oxides' values were calculated beforehand in our DFT code, with the same PAW files. A threshold shift is the vacuum step of a blank, which is the same stack with a layer of HfO₂, less this stack's. The learned potential is poor for open 4f shells, so it melted Y in place of Ho, and only the DFT relaxation tells the two apart. There Ho is trivalent, with its 4f electrons held in the core, so their levels are left out of the gap. The blank's layer has as many cations as this one. What HSE06 adds to the blank is taken from a blank with eight. No cell was tested for whether bonds still join the silica to the hafnia.", "check_against_measurements": "At this dose the method failed its check. With La, Al and Y, mean shifts from the blank were 0.37 V off, where predicting no shift gives 0.29, though the three came out in the measured order. From the stack with no layer, which wasn't the check's zero, they were 0.20 V off. The measured values were interpolated or scaled from other doses, and the other elements and quantities are unchecked at this one. Measured with Al alone, in other stacks: +40 mV for each 10¹⁴/cm² (Suarez-Segovia et al., IEEE Electron Device Letters), and +0.12 V for 0.56 nm of its oxide (Zheng et al., IEEE Transactions on Electron Devices, 2022). No measured shift was compared for Ho.", "limits": "There is no silicon channel, gate metal or fixed charge, and the layer was put at the interface by hand. The potentials have no explicit long-range electrostatics. PET-MAD's energies favour large dipoles more than r²SCAN's do, so it probably exaggerates differences between layers. The slab's free faces can set its gap. The melt's height is fixed by an assumed volume for each oxide, which the added thickness mostly repeats.", "note": "This is one small glass. Its step scatters from glass to glass by 0.6 to 1.2 V, depending on the layer, so only the mean of many is a prediction. A state's shares are as our DFT code divides it among the atoms, and another division would give other shares.", "caution": "Some of these results are doubtful; see the notes after them.", "zero_of_the_shifts": "The blank only adds HfO₂ to HfO₂, which should shift nothing, yet its vacuum step lies 0.41 ± 0.05 V from that of the stack with no layer, for an unknown cause. So the zero of these shifts is unsure by about that much, and those from the blank were mostly more negative than the measured ones. This layer's mean shift is negative from the blank and positive from the stack with no layer, so the calculation doesn't show which way it moves a threshold.", "threshold_shift_of_all_cells_V": {"mean": -0.282, "standard_error": 0.087, "cells": 128, "mean_from_the_stack_with_no_layer": 0.128}, "r2SCAN": {"vacuum_step_hafnia_less_silica_eV": -2.547, "slab_gap_eV": 3.107, "highest_filled_state_shares": {"Si": 0.04, "O": 0.96, "Hf": 0.0, "Ho": 0.01, "Al": 0.0}, "lowest_empty_state_shares": {"Si": 0.0, "O": 0.4, "Hf": 0.6, "Ho": 0.0, "Al": 0.0}, "threshold_shift_V": 0.923, "largest_force_left_eV_per_angstrom": 0.097, "dopants": {"Al": {"effective_coordination_number": 4.13, "oxygen_bond_angstrom": 1.78, "share_of_its_oxygens_on_Si": 0.39, "share_of_its_oxygens_on_Hf": 0.52}, "Ho": {"effective_coordination_number": 4.76, "oxygen_bond_angstrom": 2.203, "share_of_its_oxygens_on_Si": 0.48, "share_of_its_oxygens_on_Hf": 0.48}}, "Si_O_Si_bridges": 39, "oxygens_on_one_Si": 18, "O_O_bonds": 0}, "structure_from_the_learned_potentials": {"cell_angstrom": [10.5, 10.5, 30.0], "elements": "Si Si O O O O Si Si O Si Si Si O O Si O O O O O Si Si Si O Si Si O O Si Si O Si O O O O O Si Si O O O O O O O O O O O Si O Si O O O Si O O O Si O O O O O O O O Si Si O O O O O Hf Hf Hf O O O Hf O O O O O Hf O Hf O Hf O O O O Hf O O Hf O Hf Hf Hf O O Hf Hf O Hf O O O O O Hf O O O O O Hf Hf Hf O Hf O Hf O O O O O O Hf O O O O O Hf O Hf Ho O O O O O Al Al O O Ho O O Ho Al O O O Al O Ho Ho O Ho O O O Al Al O", "tags": "111011101000100000101010100111110001000011100110010010100101111001100101112111111212122221212121122212221112112222121112212121122211112222221121111111111111111111111111111111", "positions_angstrom": [[1.042, 8.595, 10.858], [7.941, 1.225, 9.217], [2.476, 5.802, 9.587], [2.651, 1.291, 7.217], [2.36, 9.498, 11.048], [8.841, 7.256, 12.407], [4.835, 8.006, 12.05], [8.625, 1.405, 6.107], [6.332, 7.493, 12.331], [2.862, 2.906, 7.147], [1.826, 6.92, 8.5], [10.411, 3.842, 6.058], [4.0, 6.597, 11.831], [6.499, 3.457, 7.381], [7.624, 4.631, 7.425], [4.256, 3.054, 6.226], [7.015, 5.874, 6.601], [8.949, 10.359, 5.685], [7.407, 3.089, 13.849], [7.37, 8.236, 5.559], [10.339, 7.038, 12.928], [3.783, 0.12, 7.254], [3.606, 4.638, 9.743], [3.461, 9.398, 6.223], [7.673, 8.242, 11.794], [7.291, 8.768, 8.765], [8.755, 1.414, 7.751], [2.656, 2.146, 13.417], [1.359, 1.631, 14.216], [6.741, 4.033, 9.859], [0.22, 7.983, 14.208], [6.313, 3.555, 12.756], [2.096, 7.242, 5.354], [6.136, 8.044, 7.875], [7.091, 1.838, 5.621], [5.31, 4.72, 13.265], [9.135, 4.276, 6.97], [0.604, 6.722, 5.841], [6.324, 7.329, 6.412], [3.176, 3.6, 8.606], [3.491, 4.039, 11.389], [10.248, 9.408, 11.225], [6.839, 2.436, 9.544], [7.843, 4.937, 8.989], [9.776, 2.42, 5.476], [7.638, 8.065, 10.17], [1.168, 8.108, 9.318], [1.421, 3.504, 6.641], [3.222, 7.095, 7.677], [2.87, 5.171, 13.836], [3.409, 7.758, 6.199], [8.639, 8.682, 7.806], [9.335, 6.371, 16.816], [4.869, 7.239, 5.69], [4.841, 8.98, 10.751], [10.0, 7.893, 5.576], [8.78, 8.806, 6.158], [8.932, 1.289, 10.463], [7.026, 10.352, 9.013], [7.074, 4.124, 11.453], [3.882, 5.212, 12.641], [5.942, 3.944, 19.13], [1.058, 0.092, 13.713], [5.224, 0.85, 7.03], [3.758, 9.966, 8.715], [5.527, 9.359, 17.947], [5.238, 4.731, 9.654], [0.204, 5.249, 5.221], [0.657, 6.54, 7.459], [3.693, 10.062, 10.325], [5.748, 2.313, 6.509], [7.665, 9.75, 12.35], [8.776, 6.075, 20.824], [3.771, 2.207, 20.688], [7.881, 2.525, 24.774], [3.644, 2.39, 17.751], [6.607, 7.802, 17.035], [4.712, 4.006, 20.742], [5.014, 7.994, 20.609], [2.797, 10.212, 17.709], [0.718, 4.38, 19.003], [2.631, 6.03, 24.767], [10.037, 7.658, 20.664], [10.323, 2.528, 24.716], [4.762, 10.484, 15.446], [7.883, 6.024, 24.769], [2.625, 9.529, 24.771], [10.277, 7.781, 22.76], [9.028, 7.777, 24.346], [8.575, 0.952, 19.079], [6.441, 9.525, 23.246], [0.867, 2.5, 21.078], [9.029, 0.774, 24.349], [8.389, 0.069, 14.85], [7.554, 4.272, 22.957], [8.599, 7.585, 15.902], [0.851, 0.745, 18.884], [3.775, 0.776, 24.347], [5.027, 0.775, 22.762], [7.556, 0.773, 22.96], [10.014, 4.311, 20.651], [5.028, 7.774, 22.76], [3.775, 7.778, 24.344], [3.777, 4.277, 24.348], [10.054, 0.77, 20.588], [0.852, 7.827, 19.112], [0.873, 6.014, 21.088], [1.192, 6.03, 23.24], [7.269, 9.843, 19.22], [5.802, 5.96, 20.979], [6.441, 6.024, 23.245], [7.555, 7.776, 22.958], [5.027, 4.276, 22.763], [10.278, 0.776, 22.761], [0.971, 9.599, 21.081], [10.324, 6.029, 24.714], [1.9, 6.012, 18.675], [6.193, 9.698, 21.116], [2.971, 5.526, 17.038], [2.305, 7.781, 22.952], [2.306, 0.78, 22.955], [3.83, 9.856, 20.556], [6.44, 2.522, 23.247], [7.448, 2.497, 19.637], [1.189, 9.53, 23.241], [8.903, 2.483, 21.04], [4.737, 0.717, 17.34], [10.319, 9.53, 24.716], [1.192, 2.529, 23.243], [2.63, 2.529, 24.772], [6.193, 2.462, 21.224], [1.516, 1.604, 15.855], [8.949, 9.385, 20.46], [5.921, 2.14, 16.422], [5.066, 9.525, 24.714], [9.028, 4.274, 24.344], [5.072, 2.525, 24.72], [5.074, 6.029, 24.72], [7.876, 9.526, 24.779], [2.306, 4.278, 22.957], [3.259, 4.705, 19.631], [7.237, 5.744, 19.34], [10.278, 4.275, 22.758], [2.254, 9.3, 19.471], [9.29, 4.045, 14.356], [1.002, 7.25, 11.811], [0.038, 5.595, 13.638], [0.242, 9.723, 16.309], [5.431, 7.759, 15.553], [2.592, 8.441, 15.352], [8.997, 9.391, 15.977], [1.256, 0.435, 17.128], [8.5, 4.138, 19.188], [8.684, 6.743, 18.265], [6.497, 1.027, 14.522], [3.364, 7.518, 19.523], [6.181, 5.906, 17.559], [4.82, 4.137, 17.121], [3.718, 2.201, 12.07], [6.663, 7.785, 19.428], [0.464, 6.409, 16.945], [5.398, 2.201, 12.67], [4.938, 0.803, 20.896], [8.917, 4.948, 16.209], [2.148, 2.701, 19.293], [1.837, 6.338, 15.23], [10.481, 2.37, 13.768], [9.457, 0.453, 12.355], [4.223, 8.868, 13.236], [7.986, 9.437, 17.411], [3.773, 1.101, 10.775], [4.257, 8.866, 14.943], [1.161, 9.276, 14.81], [5.905, 0.992, 19.214]]}, "structure_after_r2SCAN": {"cell_angstrom": [10.5, 10.5, 30.0], "elements": "Si Si O O O O Si Si O Si Si Si O O Si O O O O O Si Si Si O Si Si O O Si Si O Si O O O O O Si Si O O O O O O O O O O O Si O Si O O O Si O O O Si O O O O O O O O Si Si O O O O O Hf Hf Hf O O O Hf O O O O O Hf O Hf O Hf O O O O Hf O O Hf O Hf Hf Hf O O Hf Hf O Hf O O O O O Hf O O O O O Hf Hf Hf O Hf O Hf O O O O O O Hf O O O O O Hf O Hf Ho O O O O O Al Al O O Ho O O Ho Al O O O Al O Ho Ho O Ho O O O Al Al O", "tags": "111011101000100000101010100111110001000011100110010010100101111001100101112111111212122221212121122212221112112222121112212121122211112222221121111111111111111111111111111111", "positions_angstrom": [[1.095, 8.647, 10.825], [7.928, 1.229, 9.2], [2.465, 5.808, 9.589], [2.651, 1.291, 7.217], [2.425, 9.516, 11.046], [8.849, 7.134, 12.308], [4.86, 8.078, 12.022], [8.625, 1.405, 6.107], [6.324, 7.471, 12.306], [2.862, 2.906, 7.147], [1.826, 6.92, 8.5], [10.411, 3.842, 6.058], [3.934, 6.715, 11.86], [6.499, 3.457, 7.381], [7.624, 4.631, 7.425], [4.256, 3.054, 6.226], [7.015, 5.874, 6.601], [8.949, 10.359, 5.685], [7.344, 3.256, 13.883], [7.37, 8.236, 5.559], [10.352, 7.096, 12.852], [3.783, 0.12, 7.254], [3.599, 4.652, 9.732], [3.461, 9.398, 6.223], [7.686, 8.167, 11.751], [7.291, 8.768, 8.765], [8.755, 1.414, 7.751], [2.604, 2.252, 13.368], [1.256, 1.785, 14.106], [6.738, 4.036, 9.842], [0.118, 8.111, 14.104], [6.292, 3.682, 12.74], [2.096, 7.242, 5.354], [6.136, 8.044, 7.875], [7.091, 1.838, 5.621], [5.322, 4.876, 13.203], [9.135, 4.276, 6.97], [0.604, 6.722, 5.841], [6.324, 7.329, 6.412], [3.176, 3.6, 8.606], [3.474, 4.114, 11.401], [10.308, 9.458, 11.216], [6.821, 2.437, 9.541], [7.843, 4.937, 8.989], [9.776, 2.42, 5.476], [7.642, 8.012, 10.134], [1.205, 8.148, 9.291], [1.421, 3.504, 6.641], [3.222, 7.095, 7.677], [2.933, 5.256, 13.908], [3.409, 7.758, 6.199], [8.639, 8.682, 7.806], [9.201, 6.586, 16.679], [4.869, 7.239, 5.69], [4.911, 9.006, 10.696], [10.0, 7.893, 5.576], [8.78, 8.806, 6.158], [8.919, 1.314, 10.442], [7.026, 10.352, 9.013], [7.1, 4.147, 11.433], [3.857, 5.311, 12.636], [5.674, 4.193, 18.985], [0.969, 0.234, 13.652], [5.224, 0.85, 7.03], [3.758, 9.966, 8.715], [5.332, 9.579, 17.826], [5.234, 4.736, 9.666], [0.204, 5.249, 5.221], [0.657, 6.54, 7.459], [3.749, 10.094, 10.317], [5.748, 2.313, 6.509], [7.756, 9.652, 12.322], [8.51, 6.303, 20.694], [3.503, 2.436, 20.517], [7.574, 2.775, 24.624], [3.436, 2.657, 17.626], [6.456, 8.016, 16.905], [4.443, 4.242, 20.59], [4.775, 8.228, 20.443], [2.579, 10.461, 17.612], [0.462, 4.625, 18.859], [2.324, 6.28, 24.617], [9.752, 7.887, 20.504], [10.015, 2.778, 24.566], [4.598, 10.724, 15.363], [7.576, 6.274, 24.619], [2.317, 9.779, 24.621], [9.969, 8.03, 22.61], [8.72, 8.027, 24.196], [8.317, 1.196, 18.939], [6.133, 9.775, 23.096], [0.597, 2.756, 20.92], [8.721, 1.024, 24.198], [8.259, 0.298, 14.767], [7.246, 4.522, 22.807], [8.451, 7.808, 15.789], [0.598, 1.01, 18.735], [3.467, 1.026, 24.196], [4.719, 1.025, 22.612], [7.248, 1.022, 22.81], [9.757, 4.541, 20.49], [4.72, 8.024, 22.61], [3.467, 8.028, 24.193], [3.47, 4.527, 24.198], [9.792, 1.023, 20.431], [0.599, 8.07, 18.998], [0.596, 6.262, 20.951], [0.884, 6.28, 23.09], [7.032, 10.079, 19.082], [5.532, 6.201, 20.837], [6.134, 6.274, 23.095], [7.247, 8.026, 22.808], [4.719, 4.525, 22.613], [9.971, 1.026, 22.611], [0.702, 9.865, 20.939], [10.016, 6.279, 24.564], [1.667, 6.254, 18.557], [5.925, 9.938, 20.97], [2.8, 5.719, 16.968], [1.997, 8.03, 22.802], [1.998, 1.029, 22.805], [3.569, 10.081, 20.429], [6.132, 2.772, 23.096], [7.18, 2.737, 19.48], [0.881, 9.779, 23.091], [8.623, 2.722, 20.892], [4.499, 0.958, 17.242], [10.011, 9.779, 24.566], [0.884, 2.778, 23.093], [2.322, 2.779, 24.622], [5.922, 2.708, 21.076], [1.327, 1.828, 15.752], [8.692, 9.633, 20.335], [5.764, 2.361, 16.4], [4.758, 9.775, 24.564], [8.72, 4.523, 24.194], [4.764, 2.775, 24.57], [4.766, 6.279, 24.57], [7.569, 9.775, 24.629], [1.998, 4.528, 22.807], [2.951, 4.94, 19.571], [7.0, 5.972, 19.196], [9.97, 4.524, 22.608], [1.994, 9.537, 19.351], [9.255, 4.2, 14.218], [1.042, 7.297, 11.775], [0.13, 5.695, 13.632], [0.09, 9.896, 16.202], [5.294, 7.974, 15.439], [2.497, 8.608, 15.219], [8.84, 9.6, 15.875], [1.04, 0.662, 17.006], [8.246, 4.365, 19.042], [8.506, 6.93, 18.129], [6.391, 1.29, 14.566], [3.12, 7.764, 19.382], [5.998, 6.122, 17.409], [4.629, 4.365, 16.96], [3.7, 2.268, 12.046], [6.465, 8.01, 19.302], [0.329, 6.666, 16.824], [5.363, 2.334, 12.697], [4.659, 1.038, 20.75], [8.84, 5.162, 16.039], [1.898, 2.957, 19.132], [1.766, 6.498, 15.135], [10.403, 2.521, 13.6], [9.406, 0.474, 12.299], [4.298, 9.063, 13.138], [7.807, 9.663, 17.295], [3.836, 1.13, 10.79], [4.144, 9.1, 14.828], [1.033, 9.406, 14.731], [5.636, 1.219, 19.098]]}, "notes_on_the_results": {"known_limit": "Where our DFT code holds a lanthanide's 4f shell in the core, it uses pslibrary's PAW files with an added f projector. That projector was set by agreement with VASP, so a repeat in VASP isn't wholly independent. "}, "run_times": ["melt and quench of 2 cells with the learned potential PET-MAD, 64 runs (174 atoms): 2,247 to 5,195 s each on 4 vCPUs (AMD EPYC, Intel Xeon).", "r²SCAN relaxation in our DFT code, 128 runs (174 atoms): 154 to 872 s each on 16 vCPUs (AMD EPYC, Intel Xeon).", "HSE06 single point in our DFT code, 4 runs (174 atoms): 819 to 1,365 s each on 16 vCPUs (AMD EPYC, Intel Xeon)."]}